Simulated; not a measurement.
{"formula": "TiNb3S6", "space_group": "P6_322", "property": "band gap", "method": {"name": "HSE06, without phonons or spin–orbit coupling", "program": "dft", "known_error": "In our tests on 44 magnetic insulators of 3d metals, HSE06 missed the measured gap, mostly an edge of absorption, by 0.7 eV on average, and was usually too wide."}, "notes": ["The least direct gap is taken within one spin.", "HSE06 can hold up moments and open a false gap in a compound that is really a metal, as many with one d electron or a mixed valence are.", "The remaining notes are on the crystal's structure and ground state.", "r²SCAN can give a metal moments that are too large, or that the real one lacks, and can choose the wrong order."], "caution": "The crystal's structure or ground state is in some doubt; see the notes after the results.", "values": {"band_gap_eV": 0.25, "gap_type": "indirect", "valence_top_at": "Γ", "conduction_bottom_at": "M", "least_direct_gap_eV": 0.6, "least_direct_gap_at": "Γ", "sizes_of_the_largest_moments_within_atomic_spheres_μB": {"Ti": 0.81}}, "structure": {"cell": {"a": 5.794, "c": 12.528}, "sites": [["Ti", "2c", "1/3", "2/3", 0.25], ["Nb", "2a", 0, 0, 0], ["Nb", "4f", "1/3", "2/3", 0.5021], ["S", "12i", 0.0024, 0.334, 0.1255]], "relaxed_in": "r²SCAN", "starting_structure": "a calculated one from the Materials Project"}, "ground_state": {"method": "r²SCAN", "program": "dft", "energy_above_hull_meV_per_atom": 0, "band_gap_eV": 0.0, "magnetic_order": "ferromagnetic", "kind_of_order_is_decided_in_this_method": false}, "notes_on_the_results": {"notes": ["Both edges belong to the majority spin.", "The remaining notes are on the crystal's structure and ground state.", "The magnetic order is undecided, since the lowest states are too close to rank with confidence.", "The ground state's bands, in r²SCAN, touch or overlap only slightly, and that functional can close a real gap."]}, "run_times": {"this_property": ["HSE06 single point with band energies, 2 runs (20 atoms, 75 k-points, spin-polarised): 3.1 min (bands at 2 k-points) and 3.5 min (bands at 5 k-points) on 16 vCPUs (AMD EPYC).", "PBEsol+U single point, 4 runs (20 atoms, 12 k-points, spin-polarised): 14 to 31 s each on 4 vCPUs (AMD EPYC), summing to 94 s.", "PBEsol+U search for the lowest filling of the orbitals (20 atoms, 12 k-points, spin-polarised, light settings): 67 s on 4 vCPUs (AMD EPYC).", "HSE06 single point with band energies (20 atoms, 75 k-points, bands at 2 k-points, spin-polarised): 5.0 min on 32 vCPUs (AMD EPYC).", "Together these used 4.6 vCPU-hours."]}}